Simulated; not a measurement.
{"formula": "C7H4N2F2", "space_group": "P-1", "property": "orbital make-up of the electronic states", "method": {"name": "r²SCAN+rVV10, with Löwdin's projections of the states", "program": "our DFT code", "known_error": "In our tests on 61 crystals, our DFT code and VASP agreed within 0.05 eV on a centre and 1 point on a share nine times in ten, but another choice of orbitals often changes a share by 10 to 60% of itself, and typically moves a centre by 0.1 eV, or by 0.3 for an early metal's d and 0.7 for a metal's p."}, "notes": ["Our DFT code projects the states on free atoms' orbitals, made orthogonal by Löwdin's method, and our own script averages over energy, so counts and shares are approximate.", "A shell's centre is the mean energy of the middle 80% of its filled states, over all its element's atoms, and its marks are the means around their 10% and 90% points. Its count includes its share of the bonds, so a formally empty shell has one too.", "What a shell has below the lowest energy that is counted, as in the 2s bands of N, O and F, is left out, so its count can be short.", "Energies are from the valence-band top, and states are counted down to −12 eV. A shell may have gaps between its marks, so its centre is a mean and needn't be a level. Weight in a distant band can pull a mark far out, and the centre too.", "The shares of the highest filled and the lowest empty state are means over any states that are degenerate with them. Those within 0.3 eV can differ, since a flatter band nearby can outweigh that state.", "The rest of the states lies in shells that aren't named, such as most elements' outer s, or in no orbital, as between the atoms.", "The remaining notes are on the crystal's structure and ground state.", "In a crystal of molecules, the gap in r²SCAN+rVV10 was typically 35 to 45% narrower than by G₀W₀ in our tests."], "values": {"filled_shells": {"C 2p": {"electrons_per_atom": 2.6, "centre_eV": -4.82, "lower_mark_eV": -9.7, "upper_mark_eV": -0.9}, "H 1s": {"electrons_per_atom": 0.7, "centre_eV": -5.35, "lower_mark_eV": -9.5, "upper_mark_eV": -2.1}, "N 2p": {"electrons_per_atom": 3.5, "centre_eV": -2.79, "lower_mark_eV": -6.9, "upper_mark_eV": -0.3}, "F 2p": {"electrons_per_atom": 5.3, "centre_eV": -4.78, "lower_mark_eV": -8.0, "upper_mark_eV": -2.5}}, "shares_within_0.3_eV_of_the_valence_band_top_percent": {"N 2p": 57, "C 2p": 21, "F 2p": 4, "H 1s": 4, "the rest": 15}, "shares_within_0.3_eV_of_the_conduction_band_bottom_percent": {"C 2p": 59, "N 2p": 37, "F 2p": 1, "the rest": 3}, "shares_of_the_highest_filled_state_percent": {"N 2p": 57, "C 2p": 20, "H 1s": 4, "F 2p": 3, "the rest": 16}, "shares_of_the_lowest_empty_state_percent": {"C 2p": 57, "N 2p": 37, "H 1s": 1, "F 2p": 1, "the rest": 4}}, "structure": {"cell": {"a": 3.879, "b": 6.536, "c": 12.813, "alpha": 103.44, "beta": 96.57, "gamma": 92.96}, "sites": [["C", "2i", -0.005, 0.3705, 0.178], ["C", "2i", 0.0673, 0.6384, 0.3423], ["C", "2i", 0.1168, 0.2311, 0.7124], ["C", "2i", 0.1236, 0.4347, 0.2872], ["C", "2i", 0.2038, 0.7143, 0.4536], ["C", "2i", 0.236, 0.3143, 0.8211], ["C", "2i", 0.4362, 0.1889, 0.8887], ["H", "2i", 0.0374, 0.2152, 0.1317], ["H", "2i", 0.1654, 0.0727, 0.6716], ["H", "2i", 0.2666, 0.3312, 0.3279], ["H", "2i", 0.3381, 0.7204, 0.0594], ["N", "2i", 0.1826, 0.508, 0.8755], ["N", "2i", 0.3203, 0.7754, 0.5434], ["F", "2i", 0.2225, 0.1224, 0.9549], ["F", "2i", 0.4639, 0.9892, 0.1762]], "relaxed_in": "r²SCAN+rVV10", "starting_structure": "a measured one from the Crystallography Open Database"}, "ground_state": {"method": "r²SCAN+rVV10", "program": "our DFT code", "energy_above_hull_meV_per_atom": 361, "magnetic_order": "none"}, "notes_on_the_results": {"notes": ["The remaining notes are on the crystal's structure and ground state.", "Its volume ends 8% smaller than in the measured structure from which it began. The calculation leaves out thermal and zero-point expansion."]}, "run_times": {"this_property": ["Our DFT code, r²SCAN+rVV10 single point with density of states (30 atoms, 84 k-points, 675-point k-mesh for the density of states): 89 s on 16 vCPUs (Intel Xeon)."]}}